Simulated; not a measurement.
{"formula": "Mg16PdAl12", "space_group": "Cm", "property": "electric field gradients and quadrupole couplings", "method": {"name": "r²SCAN", "program": "our DFT code", "known_error": "In our tests on 74 crystals, 83 quadrupole couplings of various elements lay typically 10% from the measured ones, and within 25% four times in five, though small ones can be far off."}, "notes": ["The gradients are for atoms at rest. Vzz is the tensor's principal value of largest size. A coupling is the size of eQVzz/h, for the isotope's tabulated quadrupole moment Q (Stone, IAEA, INDC(NDS)-0833, 2021). A site's number counts its element's sites in the structure's order.", "The gradient at Pd is what is left of large parts that cancel. In our repeats of gradients over 0.3 × 10²¹ V/m² that passed our other checks, our DFT code's and VASP's sizes differed by over a quarter at 3 of 36 sites of Pd and 12 of 55 of Pt."], "caution": "Some of these results are doubtful; see the notes after them.", "structure": {"cell": {"a": 10.397, "b": 14.58, "c": 9.004, "beta": 124.78}, "sites": [["Mg", "2a", 0, 0, 0], ["Mg", "2a", 0.0118, 0, 0.3558], ["Mg", "2a", 0.3167, 0, 0.0559], ["Mg", "2a", 0.3848, 0, 0.6876], ["Mg", "4b", 0.0219, 0.3093, 0.6624], ["Mg", "4b", 0.0507, 0.3707, 0.3634], ["Mg", "4b", 0.2056, 0.2009, 0.0307], ["Mg", "4b", 0.3316, 0.3251, 0.3543], ["Mg", "4b", 0.35, 0.3413, 0.7502], ["Mg", "4b", 0.4506, 0.1548, 0.9517], ["Pd", "2a", 0.6802, 0, 0.7037], ["Al", "2a", 0.6462, 0, 0.1776], ["Al", "2a", 0.8225, 0, 0.5417], ["Al", "4b", 0.001, 0.1875, 0.1646], ["Al", "4b", 0.1013, 0.0934, 0.7129], ["Al", "4b", 0.189, 0.1852, 0.5315], ["Al", "4b", 0.2329, 0.4079, 0.9834], ["Al", "4b", 0.271, 0.0912, 0.3367]], "relaxed_in": "r²SCAN", "starting_structure": "a calculated one from the Materials Project"}, "values": {"sites": {"Mg1": {"Vzz_1e21_V_per_m2": -0.84, "asymmetry": 0.28, "isotope": "25Mg", "quadrupole_coupling_size_MHz": 4.06, "highest_NQR_line_MHz": 1.2}, "Mg2": {"Vzz_1e21_V_per_m2": -0.12, "asymmetry": 0.15, "isotope": "25Mg", "quadrupole_coupling_size_MHz": 0.555, "highest_NQR_line_MHz": 0.166}, "Mg3": {"Vzz_1e21_V_per_m2": 0.43, "asymmetry": 0.85, "isotope": "25Mg", "quadrupole_coupling_size_MHz": 2.06, "highest_NQR_line_MHz": 0.557}, "Mg4": {"Vzz_1e21_V_per_m2": -0.04, "asymmetry": 0.65, "isotope": "25Mg", "quadrupole_coupling_size_MHz": 0.204, "highest_NQR_line_MHz": 0.057}, "Mg5": {"Vzz_1e21_V_per_m2": -0.5, "asymmetry": 0.87, "isotope": "25Mg", "quadrupole_coupling_size_MHz": 2.39, "highest_NQR_line_MHz": 0.646}, "Mg6": {"Vzz_1e21_V_per_m2": 0.51, "asymmetry": 0.93, "isotope": "25Mg", "quadrupole_coupling_size_MHz": 2.47, "highest_NQR_line_MHz": 0.662}, "Mg7": {"Vzz_1e21_V_per_m2": -0.38, "asymmetry": 0.5, "isotope": "25Mg", "quadrupole_coupling_size_MHz": 1.84, "highest_NQR_line_MHz": 0.529}, "Mg8": {"Vzz_1e21_V_per_m2": -0.24, "asymmetry": 0.81, "isotope": "25Mg", "quadrupole_coupling_size_MHz": 1.14, "highest_NQR_line_MHz": 0.31}, "Mg9": {"Vzz_1e21_V_per_m2": -0.81, "asymmetry": 0.78, "isotope": "25Mg", "quadrupole_coupling_size_MHz": 3.9, "highest_NQR_line_MHz": 1.07}, "Mg10": {"Vzz_1e21_V_per_m2": -0.55, "asymmetry": 0.89, "isotope": "25Mg", "quadrupole_coupling_size_MHz": 2.64, "highest_NQR_line_MHz": 0.712}, "Pd": {"Vzz_1e21_V_per_m2": -3.9, "asymmetry": 0.58, "isotope": "105Pd", "quadrupole_coupling_size_MHz": 62.2, "highest_NQR_line_MHz": 17.6}, "Al1": {"Vzz_1e21_V_per_m2": -0.61, "asymmetry": 0.18, "Vzz_axis": "along c", "isotope": "27Al", "quadrupole_coupling_size_MHz": 2.15, "highest_NQR_line_MHz": 0.641}, "Al2": {"Vzz_1e21_V_per_m2": -1.11, "asymmetry": 0.07, "Vzz_axis": "towards a neighbouring Pd", "isotope": "27Al", "quadrupole_coupling_size_MHz": 3.95, "highest_NQR_line_MHz": 1.18}, "Al3": {"Vzz_1e21_V_per_m2": 0.49, "asymmetry": 0.66, "Vzz_axis": "at 87° to its shortest bond (to Al)", "isotope": "27Al", "quadrupole_coupling_size_MHz": 1.73, "highest_NQR_line_MHz": 0.483}, "Al4": {"Vzz_1e21_V_per_m2": 0.55, "asymmetry": 0.58, "Vzz_axis": "at 88° to its shortest bond (to Al)", "isotope": "27Al", "quadrupole_coupling_size_MHz": 1.94, "highest_NQR_line_MHz": 0.549}, "Al5": {"Vzz_1e21_V_per_m2": 0.62, "asymmetry": 0.6, "Vzz_axis": "at 81° to its shortest bond (to Al)", "isotope": "27Al", "quadrupole_coupling_size_MHz": 2.18, "highest_NQR_line_MHz": 0.617}, "Al6": {"Vzz_1e21_V_per_m2": -0.71, "asymmetry": 0.22, "Vzz_axis": "towards a neighbouring Pd", "isotope": "27Al", "quadrupole_coupling_size_MHz": 2.53, "highest_NQR_line_MHz": 0.752}, "Al7": {"Vzz_1e21_V_per_m2": 0.56, "asymmetry": 0.98, "isotope": "27Al", "quadrupole_coupling_size_MHz": 1.98, "highest_NQR_line_MHz": 0.525}}}, "ground_state": {"method": "r²SCAN", "program": "our DFT code", "energy_above_hull_meV_per_atom": 21, "magnetic_order": "none"}, "notes_on_the_results": {"notes": ["At Al3, a coarser mesh of k-points changes the gradient by 7%.", "At Al4, a coarser mesh of k-points changes the gradient by 5%.", "By Löwdin's projections, Al2's p orbital along the axis of Vzz holds 1.06 electrons, and the two across it 0.95 each on average; Al5's p orbital along the axis of Vzz holds 1.07 electrons, and the two across it 1.01 each on average; Al6's p orbital along the axis of Vzz holds 1.03 electrons, and the two across it 0.98 each on average. These counts move charge from anions to cations, so they compare only between sites with like neighbours, and to about 0.03 electron. In our tests an imbalance of under 0.2 electron followed the gradient poorly.", "At Mg1, Mg2, Mg3, Mg4, Mg5, Mg6, Mg7, Mg8, Mg9, Mg10 and Pd, a coarser mesh of k-points may change the gradient by up to a quarter, or by 0.04 × 10²¹ V/m² where it is small.", "Where the asymmetry is near 1, Vzz's sign and axis say little.", "The remaining notes are on the crystal's structure and ground state.", "Learned potentials relaxed some other structures of this formula and put them higher, and DFT didn't calculate them, so one may still be lower."]}, "run_times": {"this_property": ["Our DFT code, r²SCAN single point with electric field gradients, 2 runs (29 atoms): 26 s (96 k-points) and 32 s (192 k-points) on 16 vCPUs.", "Our DFT code, r²SCAN single point (29 atoms, 180 k-points): 55 s on 16 vCPUs (Intel Xeon).", "Together these used 30 vCPU-minutes."]}}